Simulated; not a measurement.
{"formula": "Tl2GeF6", "space_group": "P-3m1", "property": "relaxed structure and formation energy", "method": {"name": "r²SCAN", "program": "our DFT code", "known_error": "On oxides and halides in our tests, it missed measured formation enthalpies by 0.07 eV per atom and volumes by 1% on average. Its competing phases and elements may have used any of our builds. Put on one zero, their energies agreed within 0.13 meV per atom in nine of ten, but about one magnetic run in fifty ended in another state."}, "notes": ["A learned potential took the relaxation's first steps, and DFT finished it. No distortion of lower symmetry was looked for, except any that an order of spins or orbitals brings, so the crystal may be unstable against one.", "The values with spin–orbit coupling rest on a further run, with no atom moved. All the others leave it out. In our tests on six compounds, our DFT code and VASP differed by 0.01 eV per atom on average in the coupling's effect on the formation energy.", "The hull is built from a list of measured and predicted phases of these elements, in the same method. Most of those were relaxed by a learned potential and then loosely by DFT, which in a few left the potential's cell as it was.", "Without spin–orbit coupling, which lowers free atoms of Tl, Pb, Bi and Po, the cohesive energy is too high.", "The formation energy is relative to hcp Tl, diamond Ge and F₂ molecules.", "The relaxed crystal is itself among the listed phases, one from the Materials Project.", "Without spin–orbit coupling, the gap in r²SCAN of a halide of Tl or Pb is typically about 10% too narrow.", "With spin–orbit coupling a gap in r²SCAN is usually too narrow, so it needn't be nearer the real one than the gap without."], "structure": {"cell": {"a": 5.843, "c": 4.83}, "sites": [["Tl", "2d", "1/3", "2/3", 0.3003], ["Ge", "1a", 0, 0, 0], ["F", "6i", 0.1476, 0.8524, 0.7889]], "relaxed_in": "r²SCAN", "before_relaxation": {"source": "a calculated one from the Materials Project", "space_group": "P-3m1", "cell": {"a": 5.826, "c": 4.797}, "sites": [["Tl", "2d", "1/3", "2/3", 0.3067], ["Ge", "1a", 0, 0, 0], ["F", "6i", 0.1486, 0.8514, 0.7868]]}}, "values": {"formation_energy_eV_per_atom": -2.462, "energy_above_hull_meV_per_atom": 0, "cohesive_energy_eV_per_atom": 3.94, "band_gap_eV": 5.31, "gap_is_direct": false, "least_direct_gap_eV": 5.33, "density_g_per_cm3": 6.92, "volume_Å3_per_atom": 15.87, "magnetic_order": "none", "formation_energy_with_spin_orbit_eV_per_atom": -2.416, "band_gap_with_spin_orbit_eV": 5.08, "least_direct_gap_with_spin_orbit_eV": 5.09, "dimensions_of_bonding": 3, "is_polar": false, "nearest_neighbours_Å": {"Ge–F": 1.81, "Tl–F": 2.96}, "neighbours": {"Tl": "12 F (6 at 2.96, 3 at 3.02 and 3 at 3.10 Å) [TlF₁₂ anticuboctahedron]", "Ge": "6 F at 1.81 Å [GeF₆ octahedron]", "F": "1 Ge at 1.81 Å and 4 Tl (2 at 2.96, 1 at 3.02 and 1 at 3.10 Å)"}, "shortest_distances_of_other_pairs_Å": {"Tl–Ge": 3.67, "Tl–Tl": 3.89}, "lowest_mixture_of_other_formulas": [{"formula": "Tl3GeF7", "space_group": "P4/mbm", "share_of_atoms": 0.611, "formation_energy_eV_per_atom": -2.339, "structure_is_from": "the Materials Project"}, {"formula": "TlGeF5", "space_group": "C2/c", "share_of_atoms": 0.389, "formation_energy_eV_per_atom": -2.508, "structure_is_from": "Alexandria"}], "energy_above_that_mixture_meV_per_atom": -57}, "notes_on_the_results": {"notes": ["Through its 12 F, Tl shares faces with 8 Tl and 3 Ge, and corners with 6 Tl and 3 Ge. Through its 6 F, Ge shares faces with 6 Tl, and corners with 6 Tl.", "Another structure of this formula, one built by analogy with a form of Tl₂SiF₆, in space group Fm-3m, lies 5 meV per atom above the crystal, which counts as a tie, and its volume is about 8% larger.", "No moments survive from a start with parallel spins.", "The band gap is indirect, from a point near k = (0.03, 0.44, 0.22) to K. The least direct gap lies at K. Here k is in the reciprocal axes of the conventional cell."]}, "run_times": {"relaxation_and_ground_state": ["Our DFT code, r²SCAN single point, 2 runs (9 atoms): 5 s (80 k-points, spin-polarised) and 6 s (48 k-points) on 4 vCPUs (Intel Xeon).", "Our DFT code, r²SCAN relaxation, 2 runs (9 atoms): 8 s (384 k-points, 2 steps) and 9 s (80 k-points, 6 steps) on 4 vCPUs (Intel Xeon).", "Our DFT code, r²SCAN single point with band energies, 3 runs (9 atoms, 80 k-points): from 5 s (bands at 18 k-points) to 23 s (bands at 70 k-points) on 4 vCPUs, summing to 35 s.", "Our DFT code, r²SCAN+SOC single point with band energies, 2 runs (9 atoms, 48 k-points): 9 s (bands at 11 k-points) and 19 s (with a search for the band edges over many further k-points) on 4 vCPUs (Intel Xeon).", "Together these used 6.1 vCPU-minutes."]}}